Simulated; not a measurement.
{"formula": "Zn(IO3)2", "space_group": "P2_1", "property": "band gap", "method": {"name": "HSE06, without phonons or spin–orbit coupling, but for the values that name the coupling", "program": "dft"}, "notes": ["HSE06's band edges were sought on its k-mesh, at points where the ground state's bands lie at or near their edges, and where its own levels pointed to a narrower gap. So a place that symmetry doesn't fix is usually taken from those bands, and is only rough.", "The change that spin–orbit coupling makes to the gap is from HSE06 made self-consistent with it.", "Coordinates of k are in the reciprocal axes of the conventional cell."], "structure": {"cell": {"a": 5.493, "b": 5.176, "c": 9.42, "beta": 90.47}, "sites": [["Zn", "2a", 0.2312, 0, 0.2449], ["I", "2a", 0.2629, 0.433, 0.5669], ["I", "2a", 0.2698, 0.9139, 0.8995], ["O", "2a", 0.0129, 0.769, 0.3751], ["O", "2a", 0.0929, 0.7167, 0.776], ["O", "2a", 0.1507, 0.7902, 0.066], ["O", "2a", 0.338, 0.2219, 0.419], ["O", "2a", 0.4465, 0.2318, 0.1036], ["O", "2a", 0.4704, 0.2828, 0.6948]], "relaxed_in": "r²SCAN", "starting_structure": "a calculated one from the Materials Project"}, "values": {"band_gap_eV": 4.75, "gap_type": "indirect", "valence_top_at": "near k = (0.5, 0.2, −0.01)", "conduction_bottom_at": "near k = (0.36, 0, −0.06)", "least_direct_gap_eV": 4.79, "least_direct_gap_at": "near k = (0.33, 0, 0)", "band_gap_with_spin_orbit_eV": 4.7, "gap_type_with_spin_orbit": "indirect, but nearly direct", "least_direct_gap_with_spin_orbit_eV": 4.72}, "measured": ["The measured optical gap is 3.9 eV, at room temperature, by optical absorption, taken here to be of the form with space group P2_1 (quoted by Liang et al., Progress in Materials Science, 2023).", "A measured optical gap includes the effect of vibrations, which usually narrow it, by as much as 1 eV in the widest gaps. The exciton's binding lowers it too, and only some calculations include that. It can lie above a calculated one where the gap is indirect or forbidden, or where it is read from a Tauc plot, which depends on the kind of transition that is assumed."], "ground_state": {"method": "r²SCAN", "program": "dft", "energy_above_hull_meV_per_atom": 0, "band_gap_eV": 3.72, "band_gap_with_spin_orbit_eV": 3.67, "magnetic_order": "none"}, "notes_on_the_results": {"notes": ["At their nearest, the two edges' k-points lie 0.29 Å⁻¹ apart."], "on_the_method": {"known_error": "In our tests on crystals other than halides to which it gave 4 to 6 eV, HSE06 missed 14 measured band gaps by 0.4 eV on average, nearly always too narrow, and 28 edges of absorption by as much, either way."}}, "run_times": {"this_property": ["HSE06 single point with band energies, 2 runs (18 atoms, 18 k-points): 30 s (bands at 3 k-points) and 46 s (bands at 11 k-points) on 16 vCPUs (AMD EPYC).", "HSE06+SOC single point with band energies (18 atoms, 18 k-points, bands at 3 k-points): 2.3 min on 32 vCPUs (AMD EPYC).", "Together these used 95 vCPU-minutes."]}}